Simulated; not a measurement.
{"material": "amorphous Si₅₃B₂₅Sr₂₂ oxynitride with 42% N", "nominal_atomic_percent": {"B": 10.56, "N": 24.26, "O": 33.5, "Si": 22.38, "Sr": 9.29}, "how_its_cells_were_made": "The learned potential PET-MAD-S 1.6 cooled 6 melts of about 102 atoms (starting temperature 3900 to 4400 K) at 110 to 120 K/ps, with its pressure corrected to DFT's, to 45% of their starting temperature, and then to 300 K in a few ps. VASP, in r²SCAN+rVV10 without spin, then relaxed each glass's atoms and volume at 0 K. Springs kept the hot anions from pairing. So fast a quench leaves more disorder than a real glass has, and the composition may really crystallise or unmix.", "caution": "Some of these results are doubtful; see the notes after them.", "cell": "Number 3 of 6. One cell's values scatter about the glass's.", "atoms_in_the_cell": {"B": 11, "N": 25, "O": 34, "Si": 23, "Sr": 9}, "structure": {"method": "A learned potential's quench, last relaxed in r²SCAN+rVV10 by our DFT code.", "cubic_cell_side_angstrom": 11.084, "positions_angstrom": {"B": [[10.62, 5.78, 2.27], [10.37, 4.94, 7.69], [1.96, 4.41, 4.24], [8.93, 4.15, 1.27], [6.85, 6.85, 3.99], [8.46, 5.04, 10.28], [4.36, 1.04, 6.37], [1.38, 0.65, 2.86], [7.66, 9.36, 0.8], [3.21, 6.43, 3.8], [4.32, 8.58, 3.3]], "N": [[10.28, 4.66, 1.37], [3.69, 7.63, 4.11], [5.17, 0.1, 6.85], [5.38, 4.02, 9.54], [0.25, 0.47, 3.58], [1.5, 4.74, 5.58], [2.37, 0.96, 2.08], [5.15, 6.28, 0.26], [1.42, 0.59, 7.98], [5.07, 8.46, 2.09], [8.24, 3.94, 2.55], [9.12, 8.63, 6.26], [10.9, 3.77, 8.0], [9.48, 6.19, 10.33], [0.2, 6.79, 1.49], [7.25, 10.32, 4.98], [2.59, 4.21, 8.29], [8.28, 3.95, 0.04], [9.92, 6.17, 7.49], [6.51, 6.15, 2.77], [7.73, 5.4, 9.08], [6.3, 4.16, 6.8], [7.14, 1.65, 5.53], [2.64, 5.34, 3.32], [5.58, 3.71, 1.51]], "O": [[1.45, 7.77, 9.87], [1.2, 9.0, 7.45], [3.96, 5.42, 6.08], [3.62, 8.48, 8.35], [1.98, 6.67, 7.38], [8.49, 4.15, 5.25], [0.89, 4.99, 10.35], [5.94, 0.73, 3.06], [10.9, 10.9, 6.07], [10.19, 5.6, 3.63], [1.83, 3.13, 3.75], [6.16, 3.77, 4.17], [6.31, 6.52, 5.22], [2.12, 9.41, 1.28], [9.69, 9.56, 3.91], [3.52, 1.76, 5.76], [1.19, 9.17, 4.65], [10.28, 1.75, 1.42], [3.45, 4.0, 10.95], [4.38, 9.95, 3.64], [3.62, 1.89, 9.17], [2.23, 0.15, 10.57], [4.45, 10.88, 1.01], [1.27, 2.5, 9.93], [7.66, 10.55, 7.68], [5.65, 6.26, 7.82], [8.29, 8.15, 8.73], [7.73, 7.88, 3.92], [10.14, 10.05, 8.45], [10.26, 2.85, 3.93], [6.92, 10.24, 1.59], [8.7, 9.9, 0.17], [8.55, 0.97, 3.18], [7.18, 8.05, 0.62]], "Si": [[2.1, 7.97, 8.43], [9.31, 4.18, 3.85], [6.57, 4.41, 2.64], [8.83, 9.35, 7.7], [8.91, 6.61, 8.76], [10.07, 1.53, 2.97], [5.52, 5.64, 6.3], [7.22, 0.67, 4.07], [5.05, 4.58, 0.17], [10.81, 5.78, 0.15], [3.76, 3.5, 9.37], [6.34, 4.8, 8.41], [6.8, 0.11, 6.42], [7.05, 3.36, 5.51], [0.4, 10.45, 7.56], [2.13, 1.18, 9.34], [1.06, 3.92, 9.1], [5.38, 10.26, 2.24], [6.0, 7.16, 1.44], [8.41, 9.06, 4.84], [2.5, 5.21, 6.83], [2.81, 10.8, 0.96], [11.06, 10.16, 4.59]], "Sr": [[2.69, 7.12, 0.95], [4.13, 2.47, 3.34], [0.12, 7.07, 5.54], [5.73, 8.08, 9.42], [7.86, 1.45, 0.65], [0.93, 2.31, 5.98], [3.32, 9.38, 5.93], [1.33, 3.25, 1.27], [10.98, 9.13, 0.14]]}}, "density": {"method": "The volume that VASP's r²SCAN+rVV10 gave after the learned potential's quench.", "known_error": "It was 4% from the measured density (root mean square) in 45 oxide glasses and dense films.", "g_per_cm3": 2.98}, "thermal_conductivity": {"method": "Calculated by the harmonic theory of Allen and Feldman, in r²SCAN+rVV10 without spin, by our plane-wave PAW DFT code. That relaxed the cell's atoms again at its volume, to 0.003 eV/Å, and found its force constants by perturbation theory, at 500 eV and Γ. They were interpolated to 4×4×4 wavevectors, with the long-ranged forces of the Born charges. A mode's diffusivity sums its couplings to the others by the heat flux, and we gave that sum's delta function a Gaussian's standard deviation of 1.5 meV, which is four spacings of the lower half of the modes. The modes have Bose–Einstein statistics, and the structure is frozen at every temperature. Anharmonicity, the long free paths of sound waves, any electrons' heat and a film's interfaces are left out.", "known_error": "It usually reads low, and it failed its check on films. For about 55 bulk oxide glasses at room temperature, it gave a median 0.8 of the measured value, and 0.65 to 1.1 for eight in ten. About a quarter of those were measured as diffusivities, which we multiplied by our own heat capacities. For 19 oxide and nitride films the median was 0.8 too, but that range was 0.5 to 1.6, and it predicted the changes between one laboratory's films no better than assuming none. In–Zn and In–Ga–Zn oxides read 0.45 to 0.75, and no oxide of Hf or Zr could be checked. Other temperatures are nearly unchecked, and the cold values can be much lower still, as Si₃N₄'s was at 100 K.", "at_300_k_w_per_m_k": 0.721, "along_x_y_and_z_at_300_k_w_per_m_k": [0.702, 0.756, 0.705], "by_temperature_w_per_m_k": {"100 K": 0.353, "150 K": 0.492, "200 K": 0.592, "250 K": 0.666, "300 K": 0.721, "400 K": 0.796, "500 K": 0.843, "600 K": 0.873}}, "dielectric_response": {"method": "Perturbation theory in r²SCAN+rVV10 by our DFT code, on a shifted 2×2×2 mesh, with the ions' part from the harmonic modes at Γ. One soft mode can dominate that part in a cell.", "known_error": "These weren't themselves checked against measurements. In 356 oxide cells both constants were a median 2% above those of a method in VASP, whose static constant erred by about 25% against measured oxides. That one was 1.6 to 1.8 times too high for five of nine films with much La or Zr, and only 0.4 to 0.6 of the four highest measured constants, those of Nb₂O₅, SrTa₂O₆, LaLuO₃ and a bismuth borate.", "electronic_dielectric_constant": 2.94, "static_dielectric_constant": 7.63, "mean_born_charges_e": {"B": 1.81, "N": -2.08, "O": -1.84, "Si": 3.14, "Sr": 2.48}}, "notes_on_the_results": {"caution": ["In this cell, as last relaxed in r²SCAN+rVV10 by our DFT code, boron has only two neighbours within 2 Å at 4 of 11 sites. The learned potential's fast quench often leaves such atoms, which a real glass needn't have. In r²SCAN+rVV10, cells with them typically have a harmonic mode at 1,800 to 2,100 cm⁻¹, which cells without them lack."]}, "run_times": ["r²SCAN+rVV10 relaxation, perturbation theory with a field and Allen–Feldman sums in our DFT code (102 atoms): 466 s on 16 vCPUs (AMD EPYC)."]}